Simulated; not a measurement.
{"formula": "ScZrAsP", "space_group": "P4/mmm", "property": "Bader charges", "method": {"name": "r²SCAN, with Bader's analysis of the density", "program": "our DFT code", "known_error": "In our tests on over 100 crystals, our DFT code's and VASP's mean charges of an element differed by 0.01 e in the median, and by about 0.3 e at most, in perchlorates, where our DFT code's match a calculation with all the electrons."}, "notes": ["A Bader charge is not an oxidation state: in a salt it's usually smaller, and in an alloy it also counts how the atoms share the space.", "Our own script averages the atoms' charges, and gives any maximum of the density on a bond between two like atoms of a non-metal or metalloid to those atoms.", "Electrons between the atoms, as in an electride, count as an atom's unless the density has a maximum there."], "values": {"mean_charges_e": {"Sc": 1.64, "Zr": 1.79, "As": -1.68, "P": -1.75}, "mean_basin_volumes_Å3": {"Sc": 10.7, "Zr": 14.0, "As": 27.3, "P": 25.7}}, "structure": {"cell": {"a": 3.794, "c": 5.396}, "sites": [["Sc", "1a", 0, 0, 0], ["Zr", "1d", 0.5, 0.5, 0.5], ["As", "1c", 0.5, 0.5, 0], ["P", "1b", 0, 0, 0.5]], "relaxed_in": "r²SCAN", "starting_structure": "a calculated one from the Alexandria database"}, "ground_state": {"method": "r²SCAN", "program": "our DFT code", "energy_above_hull_meV_per_atom": 39, "magnetic_order": "none"}, "run_times": {"this_property": ["Our DFT code, r²SCAN single point with Bader charges (4 atoms, 2,704 k-points): 18 s on 4 vCPUs (AMD EPYC)."]}}